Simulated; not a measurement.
{"formula": "Zn2FeIrO6", "space_group": "P2_1/c", "property": "orbital make-up of the electronic states", "method": {"name": "r²SCAN+U (U = 2.5 eV on Fe), with Löwdin's projections of the states", "program": "our DFT code", "known_error": "In our tests on eleven compounds of Cr to Ni, VASP's U, which acts on other orbitals than our DFT code's, gave the d states 1 to 9 points more of the valence edge, in one made the lowest empty state another band's, and moved the d states' centre up by up to 0.4 eV and the anion's p down by up to 0.6 in the five where those were compared, while another choice of orbitals often changes a share by 10 to 60% of itself."}, "notes": ["Our DFT code projects the states on free atoms' orbitals, made orthogonal by Löwdin's method, and our own script averages over energy, so counts and shares are approximate.", "A shell's centre is the mean energy of the middle 80% of its filled states, over all its element's atoms, and its marks are the means around their 10% and 90% points. Its count includes its share of the bonds, so a formally empty shell has one too.", "What a shell has below the lowest energy that is counted, as in the 2s bands of N, O and F, is left out, so its count can be short.", "In our tests against measurement (in arXiv:1505.05245 and arXiv:2007.11150), r²SCAN put the d states of Zn and Cd 1.6 to 3.2 eV too high.", "Energies are from the Fermi level, and states are counted down to −12 eV, or −17 for Zn 3d. A shell may have gaps between its marks, so its centre is a mean and needn't be a level. Weight in a distant band can pull a mark far out, and the centre too.", "The U lowers the filled states of the shell that it acts on and raises the empty ones, so these figures depend on its size.", "Densities of states are of both spins, and are converged to about 5%, except beside narrow peaks and in dips. Those at the Fermi level are averaged over about 0.1 eV, so beside a steep edge they take in its tail.", "The rest of the states lies in shells that aren't named, such as most elements' outer s, or in no orbital, as between the atoms. Most metals' empty p shells aren't projected on, so their neighbours' counts and shares take in part of that weight.", "These states are calculated without spin–orbit coupling, which would split Ir 5d.", "The remaining notes are on the crystal's structure and ground state.", "The ground state's two gaps alone don't show whether spin–orbit coupling has inverted the bands.", "The magnetic orders were compared without spin–orbit coupling, which is strong on Ir, and can change which is lowest.", "r²SCAN+U can choose the wrong magnetic order, or give one to a crystal that really has none."], "caution": "The crystal's structure or ground state is in some doubt; see the notes after the results.", "structure": {"cell": {"a": 5.152, "b": 5.153, "c": 9.162, "beta": 123.7}, "sites": [["Zn", "4e", 0.2536, 0.0331, 0.7454], ["Fe", "2a", 0, 0, 0], ["Ir", "2d", 0.5, 0, 0.5], ["O", "4e", 0.1091, 0.1768, 0.4347], ["O", "4e", 0.2678, 0.6819, 0.4327], ["O", "4e", 0.3737, 0.0866, 0.2551]], "relaxed_in": "r²SCAN+U (U = 2.5 eV on Fe)", "starting_structure": "a calculated one from the Alexandria database"}, "values": {"filled_shells": {"Zn 3d": {"electrons_per_atom": 9.9, "centre_eV": -5.7, "lower_mark_eV": -6.8, "upper_mark_eV": -3.7}, "Fe 3d": {"electrons_per_atom": 5.7, "centre_eV": -6.76, "lower_mark_eV": -8.3, "upper_mark_eV": -2.8}, "Ir 5d": {"electrons_per_atom": 6.4, "centre_eV": -4.49, "lower_mark_eV": -7.7, "upper_mark_eV": -0.6}, "O 2p": {"electrons_per_atom": 5.1, "centre_eV": -4.21, "lower_mark_eV": -7.5, "upper_mark_eV": -1.5}}, "states_at_the_fermi_level_per_eV_per_atom": 0.11, "mean_states_per_eV_per_atom_in_ranges_from_the_fermi_level": {"−1.5 to 0 eV": 0.33, "−0.3 to 0 eV": 0.11, "0 to 0.3 eV": 0.24, "0 to 1.5 eV": 0.2}, "shares_at_the_fermi_level_percent": {"Ir 5d": 52, "O 2p": 40, "Zn 3d": 1, "Fe 3d": 1, "the rest": 5}, "states_at_the_fermi_level_per_eV_per_atom_of_its_element": {"Zn 3d": 0.008, "Fe 3d": 0.014, "Ir 5d": 0.58, "O 2p": 0.074}}, "ground_state": {"method": "r²SCAN+U", "program": "our DFT code", "energy_above_hull_meV_per_atom": 89, "magnetic_order": "ferrimagnetic"}, "notes_on_the_results": {"notes": ["Within 1.5 eV of the Fermi level the density of states, per eV and atom and averaged over about 0.1 eV, is highest (0.66) at the upper end of that range. Unaveraged, it is under 0.002, as in a gap or a very light band, from about +0.89 to +1.09 eV.", "The remaining notes are on the crystal's structure and ground state.", "The electrons with a U may settle in several states, and this is the lowest that a search found in this cell.", "The crystal comes out as a metal with its U, which suits insulators: a U favours moments, and an order of charges or orbitals that would open a gap can be missed."]}, "run_times": {"this_property": ["Our DFT code, r²SCAN+U single point with density of states (20 atoms, 245 k-points, 1,521-point k-mesh for the density of states, spin-polarised): 81 s on 16 vCPUs (AMD EPYC)."]}}